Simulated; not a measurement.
{"formula": "Co21Ge1.5W0.5B6", "space_group": "Fm-3m", "property": "random alloy", "of": {"alloy": "Co21(Ge1-xWx)2B6", "x": 0.25}, "method": {"name": "r²SCAN on a special quasirandom cell of 116 atoms, at 0 K and without the entropy of mixing", "program": "The DFT code, and icet 4.0 for the arrangement", "known_error": "We have no test on such alloys, and in our tests on eight alloys of two metals, the mixing energy missed the measured or fitted one by 17 meV per atom on average, and by 48 in Cu–Au."}, "notes": ["In our tests two codes' mixing energies differed by up to 1.3 meV per atom, which here would be 0.10 eV in the interaction parameter.", "In our tests on metals, r²SCAN made strong magnets' moments 14% too large on average, and gave moments to many that have no magnetic order, which can also shift a mixing energy.", "The cell holds only 2 W atoms, so it is a rough stand-in for a random alloy.", "The distances are means over each shared site's 4 nearest atoms.", "r²SCAN puts the magnetic metals Cr, Fe and Co too low in energy beside many of their compounds, so one that has been made can seem unstable, most of all where that element is among its competing phases. In our tests, the formation energies of CoSb, Co₂P, Zr₂Co, HfCo₂, FeGe, FeSi and Cr₃Si lay about 0.1 to 0.2 eV per atom above measured ones, but those of Pt's alloys with Cr or Fe (CrPt₃, FePt, FePt₃ and Fe₃Pt) lay about as far below."], "structure": {"cell": {"a": 10.393}, "sites": [["Co", "4a", 0, 0, 0], ["Co", "32f", 0.3808, 0.3808, 0.3808], ["Co", "48h", 0, 0.1703, 0.1703], [{"Ge": 0.75, "W": 0.25}, "8c", 0.25, 0.25, 0.25], ["B", "24e", 0.2777, 0, 0]], "relaxed_in": "r²SCAN", "starting_structure": "one between the relaxed Co21Ge2B6 and W2Co21B6, both begun in the structure of Co21Ge2B6, which is a calculated one from the Materials Project"}, "values": {"mixing_energy_meV_per_atom": -1.2, "interaction_parameter_eV_per_shared_site": -0.096, "formation_energy_eV_per_atom": -0.114, "net_spin_moment_μB_per_atom": 0.87, "mean_sizes_of_spin_moments_in_atomic_spheres_μB": {"Co": 1.31, "W": 0.1, "B": 0.08}, "density_g_per_cm3": 8.9, "volume_Å3_per_atom": 9.68, "volume_above_vegards_law_percent": 0.1, "mean_nearest_neighbour_distances_Å": {"Co–Ge": 2.34, "Co–W": 2.39}}, "ground_state": {"method": "r²SCAN", "program": "dft", "energy_above_hull_meV_per_atom": 24}, "notes_on_the_results": {"notes": ["Among measured and predicted phases the hull is of Co, CoB (Pnma), CoGe (Pnma) and WCoB (Pnma), and lies 25 meV per atom below the end members in this structure, from which the mixing energy is taken.", "The mixing energy takes the end members on the cell's own k-points, and would be −1.2 meV per atom with them on their usual meshes. In our tests on small cells of metals, the k-points left errors of up to 4 meV per atom in the mixing energy.", "The cell's spins were started in the ferromagnetic order that was found for Co21Ge2B6, but any on W as they lie in W2Co21B6. No other start was tried, so a lower state may exist, and a real alloy's spins may be disordered. The mixing energy is taken from each end member's own lowest state, which for W2Co21B6 is ferromagnetic.", "The structure is the supercell's average, in Co21Ge2B6's symmetry, and the atoms lie up to 0.03 Å from its sites. A learned potential took the relaxation's first steps, and DFT finished it.", "The formation energy is relative to ferromagnetic fcc Co (lower in r²SCAN than its usual form), diamond Ge, bcc W and α-rhombohedral B."]}, "run_times": {"this_property": ["r²SCAN single point, 5 runs (29 atoms): from 12 s (6×6×6 k-mesh, light settings) to 97 s (7×7×7 k-mesh, spin-polarised) on 4 vCPUs, summing to 4.6 min.", "r²SCAN single point, 2 runs (29 atoms, 6×6×6 k-mesh, spin-polarised, light settings): 11 to 15 s each on 16 vCPUs (AMD EPYC).", "r²SCAN single point (58 atoms, 108 k-points, spin-polarised, light settings): 4 s on one H100 GPU.", "r²SCAN relaxation (29 atoms, 5×5×5 k-mesh, spin-polarised, 5 steps): 20 s on 16 vCPUs (AMD EPYC).", "r²SCAN relaxation (58 atoms, 72 k-points, spin-polarised, 8 steps): 7 s on one H100 GPU.", "r²SCAN relaxation, 2 runs (29 atoms, 5×5×5 k-mesh, spin-polarised): 33 s (5 steps) and 83 s (6 steps) on 4 vCPUs.", "r²SCAN single point, 2 runs (29 atoms, 6×6×6 k-mesh, spin-polarised, light settings): 2.9 to 4.1 min each on 16 vCPUs.", "r²SCAN single point, 2 runs (29 atoms, 6×6×6 k-mesh, spin-polarised, light settings): 3.1 to 6.6 min each on 32 vCPUs (AMD EPYC).", "r²SCAN single point (58 atoms, 108 k-points, spin-polarised, light settings): 3.3 min on one H100 GPU.", "r²SCAN single point, with its SCF unconverged, 2 runs (spin-polarised, light settings): 5.1 min (58 atoms, 108 k-points) and 8.2 min (29 atoms, 6×6×6 k-mesh) on 16 vCPUs (AMD EPYC).", "r²SCAN single point with band energies (29 atoms, 7×7×7 k-mesh, bands at 47 k-points, spin-polarised): 1.8 min on 4 vCPUs (Intel Xeon 6975P-C).", "The learned potential PET-OMat, first guess at the structure, which DFT may not use (29 atoms): 12 s on 4 vCPUs (AMD EPYC).", "r²SCAN single point, 2 runs (29 atoms): 25 s (6×6×6 k-mesh, light settings) and 28 s (3×3×3 k-mesh, spin-polarised) on 4 vCPUs (Intel Xeon).", "r²SCAN single point, 14 runs (spin-polarised): from 8 s to 3.8 min (both of those: 29 atoms, 6×6×6 k-mesh, light settings) on 16 vCPUs, summing to 14 min.", "r²SCAN single point (116 atoms, 100 k-points, spin-polarised): 30 min on 32 vCPUs (Intel Xeon).", "r²SCAN relaxation, 4 runs (spin-polarised): from 26 s (29 atoms, 5×5×5 k-mesh, 7 steps) to 22 min (116 atoms, 45 k-points, 6 steps) on 16 vCPUs, summing to 24 min.", "r²SCAN single point with band energies (29 atoms, 7×7×7 k-mesh, bands at 47 k-points, spin-polarised): 31 s on 16 vCPUs (AMD EPYC).", "The learned potential PET-OMat, relaxations of the shaken end members, with the choice of their supercell (116 atoms): 33 s on 4 vCPUs (AMD EPYC).", "icet and the learned potential PET-OMat, search for a special quasirandom structure, and its relaxation to start DFT from (116 atoms): 23 s on 4 vCPUs (AMD EPYC).", "Together these used 38 vCPU-hours and 3.5 min of an H100.", "Its runs, timed or not, include those on its pure end members."]}}